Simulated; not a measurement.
{"step": "Ti(CH3CH(CH3)O)2* → Ti(CH3CH(CH2)O)(CH3CH(CH3)O)* + H*", "face": "C54-TiSi₂(131)", "about": "Part of a network of reactions for the thermal atomic layer deposition of TiSi2 on itself. The slab was cut from the crystal at rev-vdW-DF2's lattice (a = 4.805, b = 8.267, c = 8.541 Å), and is 7.5 Å thick, with its lowest 50% of atoms held and Si and Ti outermost. In rev-vdW-DF2 its surface energy is 10% above that of the lowest face that was tried, (111), at chemical potentials midway between those of the film's equilibria with its two neighbouring solids. In rev-vdW-DF2's tests of this slab with Cl, CO and an adatom, a finer k-mesh than the energies' moved an energy of adsorption by up to 0.01 eV (0.8%), a wider cell (where the site was the same) by 0.008 eV (0.5%), and more held layers by 0.01 eV (0.7%), where the percentages are of those energies' mean size. By rev-vdW-DF2's static energies this ending would take up more Si even at the film's Si-poor limit, so a lone fragment here binds to a face that would probably be partly covered. The film is taken to be this form of the crystal, though it may grow in another, or be amorphous.", "method": "Plane-wave PAW DFT in our DFT code. rev-vdW-DF2 made the structures and vibrations, from starts that learned potentials proposed, and r²SCAN+rVV10, optB88-vdW and RPBE are single points on those structures. optB88-vdW is close kin to rev-vdW-DF2, so their agreement shows little, and RPBE has no dispersion, so it binds large fragments too weakly. A star marks what is adsorbed. Each fragment is alone in its cell on a clean face, where a film that grows is crowded and rough. Energies are electronic, with no zero-point energy unless they say so. The slab is Ti24Si48, with its lowest 36 atoms held, in a cell of 1.11 nm² by 25 Å, with a dipole correction. Its k-mesh is 2×2 shifted for structures and 3×3 shifted for energies, which are extrapolated from a Gaussian smearing of 0.2 eV. Each energy had a search for lower electronic states. rev-vdW-DF2's also tested for a magnet, and the other methods have spin only where it found one. Wavenumbers are with the slab held still, so by the reduced mass the stretch of a bond to one of its atoms is too low, by up to about half where that atom is much the lighter. Reactants and products are each at their lowest found, and apart, from runs that aren't among those timed here. Atoms count as bonded within 1.22 times the sum of their covalent radii plus 0.1 Å, and hollows of different stacking aren't told apart.", "search": "The learned potential PET-MAD began 18 scans and 40 guesses with the bonds half made, and refined the lowest, which it also tried at 24 other places. Another learned potential climbed from 32 copies of the lowest tops. DFT tried 2 of the lowest paths, and a lower one may exist. Moves between sites and conformers are taken to be faster than the step. One calculator jumped between all these structures, which is the likely cause of any warning on its trajectory's energy.", "known_errors": ["Against 15 barriers of small molecules on Ru, Rh, Ir and NiAl, derived from measurements (three are those of functionals that match molecular beams, one of them RPBE), the mean absolute error was 0.41 eV (46% of the mean size) in rev-vdW-DF2, 0.50 (55%) in r²SCAN+rVV10, 0.35 (39%) in optB88-vdW and 0.16 (18%) in RPBE. On average rev-vdW-DF2 put the 7 from the gas 0.56 eV (77%) too low, the 5 splittings on the surface 0.29 eV (31%) too low and the 3 recombinations 0.28 eV (22%) too high. In rev-vdW-DF2, 29 differences between them of over 0.2 eV (0.87 on average) were 58% off, and 86% had the right sign. So rev-vdW-DF2 missed our pass mark (0.2 eV and 25%, with differences under 50% off and 85% right in sign). RPBE met it. Trends between faces are barely tested. No measured case had a halogen, a precursor or a large ligand, or was on Mo or a silicide.", "In all 26 whole reactions that were checked against tabulated enthalpies (of metal halides, carbonyls and RuO₄), all four methods put the way from the gaseous precursor to the film too far uphill, by a mean 1.6 to 1.9 eV a molecule (47% to 57% of the mean size). Their spread doesn't show this error, and how it's shared among the steps is unknown.", "A random 162 steps were searched again on PET-MAD alone, about three times as hard and from another seed. In rev-vdW-DF2 its top was over 0.1 eV lower (about 14% of a typical barrier) in 24, and that much higher in 11. Only 10 of the lower ones were converged saddles that lead to the products, and those were at most 0.5 eV lower.", "As a test of the program alone, VASP made r²SCAN+rVV10 single points on the same structures for 1099 steps of smaller fragments without spin. Its barriers differed from our DFT code's by a mean 0.004 eV (0.6% of their mean size), and by at most 0.03."], "outcome": "The top is a saddle that was converged on DFT's forces, with a negative curvature along its mode. DFT relaxations from its two sides gave the structures before and after it. Those could stop at 0.05 eV/Å, so either may be a shelf and no true minimum.", "top_above_the_reactants_eV": {"rev-vdW-DF2": 0.83, "r²SCAN+rVV10": 0.86, "optB88-vdW": 0.9, "RPBE": 0.93, "range": "0.10 eV, 11% of their mean size (0.07 eV without RPBE)"}, "reaction_energy_eV": {"rev-vdW-DF2": 0.29, "r²SCAN+rVV10": 0.32, "optB88-vdW": 0.33, "RPBE": 0.54, "range": "0.25 eV, 68% of their mean size (0.04 eV without RPBE)", "signs": "agree"}, "rates": {"about": "By transition-state theory, at kT/h over the highest in free energy of the top and the two sides, with no tunnelling, diffusion or count of equivalent paths. Where two fragments meet, a constant is per site, and is to be multiplied by both coverages. The adsorbate's atoms vibrate harmonically on a rigid slab, with imaginary modes and those under 50 cm⁻¹ raised to that, which understates the entropy of what is loosely bound.", "°C": [200, 300, 400], "forward": {"rev-vdW-DF2_zero_point_change_to_the_top_eV": -0.16, "rev-vdW-DF2_prefactor_over_the_top_at_300_°C_per_s": "1.1e+12", "log10_rate_constant_per_s": {"rev-vdW-DF2": [4.8, 6.1, 7.0], "r²SCAN+rVV10": [4.5, 5.8, 6.8], "optB88-vdW": [4.1, 5.5, 6.5], "RPBE": [3.8, 5.3, 6.3], "range": [1.0, 0.8, 0.7], "range_without_RPBE": [0.7, 0.6, 0.5]}}, "backward": {"rev-vdW-DF2_zero_point_change_to_the_top_eV": -0.03, "rev-vdW-DF2_prefactor_over_the_top_at_300_°C_per_s": "1.3e+13", "log10_rate_constant_per_s": {"rev-vdW-DF2": [7.6, 8.6, 9.4], "r²SCAN+rVV10": [7.5, 8.6, 9.3], "optB88-vdW": [7.3, 8.4, 9.1], "RPBE": [9.2, 9.9, 10.5], "range": [1.9, 1.5, 1.4], "range_without_RPBE": [0.3, 0.2, 0.3]}}}, "in_rev-vdW-DF2": {"apart": {"Ti(CH3CH(CH3)O)2*": "Ti to 3 Si and 2 Ti; O to 1 Ti (×2)", "Ti(CH3CH(CH2)O)(CH3CH(CH3)O)*": "Ti to 3 Si and 2 Ti; C to 1 Si; O to 1 Ti (×2)", "H*": "H to 2 Ti"}, "along_the_path": {"before": {"eV_against_the_top_on_the_structures_mesh": -0.83, "parting_C8–H10_Å": 1.11, "bonded": "Ti to 3 Si and 2 Ti; O to 1 Ti (×2)"}, "top": {"eV_against_the_top_on_the_structures_mesh": 0.0, "parting_C8–H10_Å": 1.63, "bonded": "Ti to 3 Si and 2 Ti; O to 1 Ti (×2)"}, "after": {"eV_against_the_top_on_the_structures_mesh": -0.42, "parting_C8–H10_Å": 2.57, "bonded": "Ti to 3 Si and 2 Ti; H to 1 Si; O to 1 Ti (×2)"}}, "at_the_top": {"bonds_to_the_slab_Å": {"Ti1–Si(s)": [2.54, 2.6, 2.86], "Ti1–Ti(s)": [2.89, 2.96], "O12–Ti(s)": [2.01], "O23–Ti(s)": [2.0]}, "own_bonds_Å": {"Ti1–C6": 2.61, "C2–C6": 1.52, "Ti1–C8": 2.19, "C6–C8": 1.53, "Ti1–H10": 1.8, "Ti1–O12": 2.0, "C6–O12": 1.47, "C13–C17": 1.52, "C17–C19": 1.52, "Ti1–O23": 1.97, "C17–O23": 1.45}, "bader_charge_e": -0.18, "bader_charges_e": {"Ti1": 1.54, "C2": 0.03, "C6": 0.43, "C8": -0.29, "O12": -1.14, "C13": 0.01, "C17": 0.46, "C19": 0.03, "O23": -1.17}, "work_function_eV": {"clean": 4.38, "with_it": 3.39}, "d_band_centre_of_the_bonded_atoms_when_clean_eV": 0.95, "largest_move_of_a_slab_atom_Å": 0.19, "wavenumbers_cm-1": "1012i 18 47 65 76 104 121 126 153 166 193 215 228 231 251 266 309 344 373 399 439 476 490 525 540 691 769 799 821 875 900 912 917 948 985 1058 1080 1088 1123 1134 1149 1293 1303 1312 1327 1348 1349 1365 1376 1424 1427 1429 1436 1441 1449 1568 2877 2895 2905 2924 2937 2942 2986 3005 3008 3011 3014 3020 3023", "structure_Å": "Ti1 0.00 0.00 1.53; C2 -2.13 -1.64 4.21; H3 -1.14 -1.69 4.70; H4 -2.48 -2.66 4.03; H5 -2.83 -1.13 4.89; C6 -2.04 -0.88 2.90; H7 -3.03 -0.86 2.40; C8 -1.51 0.56 3.02; H9 -0.78 0.68 3.84; H10 -1.03 1.46 1.75; H11 -2.31 1.29 3.14; O12 -1.12 -1.59 2.00; C13 2.29 -1.09 3.70; H14 2.34 -1.90 2.95; H15 1.26 -1.05 4.10; H16 2.96 -1.36 4.53; C17 2.70 0.24 3.10; H18 3.73 0.16 2.70; C19 2.62 1.41 4.07; H20 3.31 1.26 4.91; H21 1.60 1.51 4.47; H22 2.89 2.35 3.56; O23 1.85 0.53 1.96; Si(s) 0.79 -1.05 -0.72; Si(s) -1.89 0.14 -0.61; Si(s) -0.30 2.03 0.04; Ti(s) 2.31 0.90 0.04; Ti(s) -1.33 -2.22 0.10"}}, "run_times": ["a search for a fragment's poses with the learned potential PET-MAD (95 atoms): 1,161 s on 16 vCPUs (Intel Xeon).", "a search for a step's saddles with the learned potential PET-MAD (95 atoms): 786 s on 16 vCPUs (Intel Xeon).", "rev-vdW-DF2 search for a saddle and its ends in our DFT code, with the learned potential PET-MAD choosing the steps (95 atoms): 549 s on 16 vCPUs (Intel Xeon).", "rev-vdW-DF2 relaxation of a slab in our DFT code (72 atoms): 31 s on 16 vCPUs (AMD EPYC).", "rev-vdW-DF2 single point on a slab in our DFT code, with a search for lower electronic states, 3 runs (72 to 95 atoms): 14 to 672 s each on 16 vCPUs (AMD EPYC, Intel Xeon).", "r²SCAN+rVV10 single point on a slab in our DFT code, with a search for lower electronic states, 2 runs (72 to 95 atoms): 104 to 118 s each on 16 vCPUs (AMD EPYC).", "optB88-vdW single point on a slab in our DFT code, with a search for lower electronic states, 2 runs (72 to 95 atoms): 31 to 47 s each on 16 vCPUs (AMD EPYC).", "RPBE single point on a slab in our DFT code, with a search for lower electronic states, 2 runs (72 to 95 atoms): 31 to 40 s each on 16 vCPUs (AMD EPYC, Intel Xeon).", "searches for saddles and their ends with a learned potential, and not DFT (95 atoms): 30 s on one shared H100.", "rev-vdW-DF2 force constants of an adsorbate by finite differences in our DFT code, 4 runs (95 atoms): 569 to 1,037 s each on 16 vCPUs (AMD EPYC, Intel Xeon)."]}